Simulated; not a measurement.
{"material": "amorphous SiO₂/largely crystalline HfO₂ with an oxide layer of 75% Sn and 25% Y", "family": "dipole layers between amorphous silica and largely crystalline hafnia", "design": {"dopant": "Sn", "codopant": "Y", "share": 25}, "added_cations_1e14_per_cm2": {"Sn": 5.44, "Y": 1.81}, "method": "Learned potentials made this structure. NEP89 quenched the two films, and PET-MAD relaxed them, and then, with every mass set to 25 u, melted the middle of the stack at 5000 K, held it at 3200 K for 4.5 ps, cooled it to 1400 K in 9 ps and then to 100 K, and relaxed it. r²SCAN at 500 eV (PAW, Γ point, dipole correction) then relaxed it for up to 12 steps, towards 0.12 eV/Å. Atoms tagged 0 stayed where the potentials put them, and those tagged 2 moved as one body. The undoped stacks' and crystalline oxides' values were calculated beforehand in the DFT code, with the same PAW files. A threshold shift is the vacuum step of a blank, which is the same stack with a layer of HfO₂, less this stack's.", "check_against_measurements": "This method missed its check: for six elements, differences between mean shifts were 0.32 V off, where 0.25 was allowed and predicting no change gives 0.44. That supports a large change's direction, and not its size. The other quantities are unchecked. No measured shift was compared for Sn. Measured with Y alone, in other stacks: −0.14 V for 0.1 nm of its oxide, and −0.22 V for 0.7 nm (Zheng et al., IEEE Transactions on Electron Devices, 2022).", "limits": "There is no silicon channel, gate metal or fixed charge, and the layer was put at the interface by hand. The potentials have no explicit long-range electrostatics. PET-MAD's energies favour large dipoles more than r²SCAN's do, so it probably exaggerates differences between layers. The slab's free faces can set its gap. The melt's height is fixed by an assumed volume for each oxide, which the added thickness mostly repeats.", "note": "This is one small glass. Its step scatters from glass to glass by 0.6 to 1.2 V, depending on the layer, so only the mean of many is a prediction. A state's shares are as the DFT code divides it among the atoms, and another division would give other shares.", "zero_of_the_shifts": "The blank only adds HfO₂ to HfO₂, which should shift nothing, yet its vacuum step lies 0.26 ± 0.05 V from that of the stack with no layer, for an unknown cause. So the zero of these shifts is unsure by about that much, and those from the blank were mostly more negative than the measured ones. This layer's mean shift is negative from the blank and positive from the stack with no layer, so the calculation doesn't show which way it moves a threshold.", "threshold_shift_of_all_cells_V": {"mean": -0.056, "standard_error": 0.067, "cells": 123, "mean_from_the_stack_with_no_layer": 0.187}, "r2SCAN": {"vacuum_step_hafnia_less_silica_eV": -0.059, "slab_gap_eV": 2.034, "highest_filled_state_shares": {"O": 0.96, "Si": 0.0, "Hf": 0.04, "Y": 0.0, "Sn": 0.0}, "lowest_empty_state_shares": {"O": 0.6, "Si": 0.02, "Hf": 0.06, "Y": 0.02, "Sn": 0.29}, "threshold_shift_V": -1.534, "largest_force_left_eV_per_angstrom": 0.104, "dopants": {"Sn": {"effective_coordination_number": 5.13, "oxygen_bond_angstrom": 2.039, "share_of_its_oxygens_on_Si": 0.29, "share_of_its_oxygens_on_Hf": 0.75}, "Y": {"effective_coordination_number": 5.28, "oxygen_bond_angstrom": 2.296, "share_of_its_oxygens_on_Si": 0.5, "share_of_its_oxygens_on_Hf": 0.5}}, "Si_O_Si_bridges": 41, "oxygens_on_one_Si": 14, "O_O_bonds": 0}, "structure_from_the_learned_potentials": {"cell_angstrom": [10.5, 10.5, 29.0], "elements": "O O O Si O O Si O O Si Si Si O O Si Si O Si O Si O Si Si Si O O Si O Si O O O Si Si O O Si O O Si O O Si O O O O O O O O O O Si O Si Si O O Si O O O O O O O O Si O O O O O O O Hf Hf Hf Hf Hf Hf O Hf O Hf O O O O Hf O Hf O O O Hf O O Hf O O O O O O Hf Hf O O O O Hf Hf O O O O O O O O O O Hf O O O O O Hf Hf Hf Hf O Hf O Hf O O O O O Hf O O O O O O O Y O O O Sn Sn Y Sn O O Sn O O O Sn Sn", "tags": "10010000100000111011110111110010001010000100001011110011000110000111010121122221211111121222112222112211111121212121211121222121221122221212122111111111111111111111111", "positions_angstrom": [[0.592, 0.663, 12.212], [1.394, 6.51, 7.282], [8.62, 4.161, 5.025], [9.605, 7.176, 10.478], [8.257, 10.079, 8.564], [5.277, 7.773, 5.496], [3.845, 8.242, 6.064], [9.301, 0.424, 6.463], [7.258, 9.869, 10.881], [4.896, 7.31, 8.775], [1.675, 0.043, 8.65], [8.517, 4.153, 8.152], [9.757, 8.275, 7.196], [2.667, 0.768, 7.613], [8.346, 9.174, 9.965], [7.169, 3.839, 10.561], [3.936, 4.158, 11.479], [6.628, 7.547, 6.35], [1.876, 6.281, 11.986], [2.14, 0.413, 11.736], [3.764, 2.378, 9.566], [8.828, 7.557, 16.834], [4.367, 3.67, 6.067], [5.673, 9.487, 10.91], [8.013, 3.099, 11.721], [0.156, 6.863, 9.324], [4.781, 5.503, 11.37], [9.886, 5.887, 11.469], [2.022, 5.938, 5.899], [6.277, 7.185, 7.917], [5.406, 8.505, 12.176], [3.202, 4.806, 5.933], [3.911, 0.792, 6.602], [8.727, 9.536, 7.114], [6.363, 2.764, 9.6], [3.847, 7.892, 7.668], [0.095, 0.97, 13.691], [3.892, 2.138, 5.644], [4.679, 3.568, 7.657], [0.535, 7.675, 8.002], [0.061, 2.708, 6.193], [8.21, 4.673, 9.618], [7.195, 4.681, 5.695], [7.486, 8.92, 6.282], [1.434, 8.998, 8.246], [0.747, 5.16, 5.182], [9.591, 0.686, 16.674], [3.81, 9.864, 5.822], [9.788, 8.844, 10.756], [6.325, 5.026, 11.26], [4.52, 8.644, 14.581], [2.736, 1.909, 11.903], [7.202, 4.192, 7.233], [10.064, 4.243, 5.844], [4.468, 6.232, 9.9], [0.872, 5.084, 11.71], [5.148, 2.332, 8.585], [7.341, 6.294, 5.634], [0.371, 0.977, 8.449], [2.975, 3.076, 10.807], [2.142, 10.485, 10.188], [2.702, 7.331, 5.31], [9.688, 4.899, 7.296], [8.979, 2.593, 8.269], [5.714, 4.137, 5.217], [0.406, 4.197, 13.09], [1.518, 3.944, 10.69], [5.169, 8.73, 9.595], [9.943, 1.676, 7.318], [8.087, 7.504, 9.913], [5.21, 1.019, 7.598], [10.372, 10.043, 14.504], [9.83, 0.798, 23.975], [7.134, 1.302, 15.881], [7.527, 10.357, 18.43], [1.081, 3.191, 21.96], [2.833, 4.608, 22.441], [1.08, 1.945, 23.547], [8.086, 7.19, 23.55], [1.137, 4.413, 19.242], [6.332, 4.609, 22.44], [7.983, 8.776, 19.804], [4.59, 10.449, 16.895], [8.269, 10.401, 15.015], [3.379, 6.569, 17.252], [1.026, 0.048, 16.286], [7.487, 6.903, 19.726], [8.092, 8.439, 21.968], [9.252, 8.255, 18.206], [1.082, 5.718, 22.16], [9.833, 9.854, 22.453], [1.084, 8.44, 21.967], [0.925, 8.58, 19.78], [10.151, 7.122, 16.016], [9.836, 8.486, 23.93], [2.832, 8.488, 23.923], [8.082, 1.943, 23.545], [2.83, 3.241, 23.916], [4.093, 3.756, 17.862], [7.98, 1.592, 17.602], [9.831, 3.239, 23.921], [4.581, 0.47, 22.157], [9.792, 9.534, 20.372], [2.801, 9.802, 12.754], [7.955, 8.457, 15.775], [5.967, 1.918, 18.197], [8.0, 5.11, 19.382], [4.62, 3.318, 19.722], [4.584, 5.722, 22.152], [0.974, 9.963, 18.237], [6.329, 3.239, 23.911], [2.906, 4.381, 20.207], [2.83, 9.856, 22.45], [4.326, 8.352, 16.61], [2.837, 6.045, 23.969], [6.324, 4.318, 20.146], [8.084, 0.466, 22.161], [3.985, 1.386, 19.578], [9.538, 3.799, 15.307], [3.23, 3.587, 15.44], [2.831, 0.8, 23.972], [6.316, 9.74, 20.442], [1.08, 0.468, 22.162], [4.579, 3.196, 21.957], [6.331, 9.857, 22.449], [0.917, 2.474, 19.139], [6.333, 6.046, 23.968], [9.847, 4.796, 20.113], [8.088, 3.191, 21.959], [8.084, 5.719, 22.157], [4.539, 1.935, 16.349], [5.469, 10.445, 18.8], [4.58, 1.946, 23.541], [4.585, 7.192, 23.547], [9.832, 6.044, 23.973], [9.833, 4.606, 22.445], [5.921, 3.782, 15.957], [1.084, 7.191, 23.552], [1.946, 5.922, 14.93], [6.334, 8.488, 23.921], [1.092, 4.664, 17.16], [4.583, 8.444, 21.965], [6.329, 0.799, 23.97], [1.263, 3.96, 15.206], [5.357, 8.508, 18.242], [5.458, 6.626, 15.769], [2.446, 1.317, 17.018], [2.526, 9.765, 20.197], [2.159, 8.695, 16.17], [1.158, 6.798, 18.855], [8.199, 3.633, 17.847], [6.357, 7.42, 13.891], [7.693, 5.22, 14.085], [4.967, 0.358, 11.418], [6.836, 9.831, 13.837], [7.773, 4.569, 16.03], [2.117, 0.946, 19.066], [2.834, 7.481, 13.401], [8.904, 3.708, 13.342], [9.084, 1.596, 13.718], [1.064, 1.791, 14.736], [4.348, 5.042, 16.325], [4.616, 6.261, 12.8], [8.048, 6.125, 17.257], [4.515, 1.317, 14.522], [4.852, 10.296, 13.365], [1.425, 6.773, 16.784]]}, "structure_after_r2SCAN": {"cell_angstrom": [10.5, 10.5, 29.0], "elements": "O O O Si O O Si O O Si Si Si O O Si Si O Si O Si O Si Si Si O O Si O Si O O O Si Si O O Si O O Si O O Si O O O O O O O O O O Si O Si Si O O Si O O O O O O O O Si O O O O O O O Hf Hf Hf Hf Hf Hf O Hf O Hf O O O O Hf O Hf O O O Hf O O Hf O O O O O O Hf Hf O O O O Hf Hf O O O O O O O O O O Hf O O O O O Hf Hf Hf Hf O Hf O Hf O O O O O Hf O O O O O O O Y O O O Sn Sn Y Sn O O Sn O O O Sn Sn", "tags": "10010000100000111011110111110010001010000100001011110011000110000111010121122221211111121222112222112211111121212121211121222121221122221212122111111111111111111111111", "positions_angstrom": [[0.473, 0.7, 12.171], [1.394, 6.51, 7.282], [8.62, 4.161, 5.025], [9.568, 7.178, 10.451], [8.257, 10.079, 8.564], [5.277, 7.773, 5.496], [3.845, 8.242, 6.064], [9.301, 0.424, 6.463], [7.207, 9.838, 10.888], [4.896, 7.31, 8.775], [1.675, 0.043, 8.65], [8.517, 4.153, 8.152], [9.757, 8.275, 7.196], [2.667, 0.768, 7.613], [8.305, 9.172, 9.964], [7.14, 3.85, 10.538], [3.871, 4.167, 11.473], [6.628, 7.547, 6.35], [1.798, 6.266, 11.947], [2.029, 0.444, 11.731], [3.753, 2.39, 9.563], [8.631, 7.56, 16.814], [4.367, 3.67, 6.067], [5.615, 9.476, 10.926], [7.989, 3.114, 11.687], [0.154, 6.875, 9.327], [4.734, 5.5, 11.364], [9.819, 5.895, 11.44], [2.022, 5.938, 5.899], [6.277, 7.185, 7.917], [5.306, 8.487, 12.164], [3.202, 4.806, 5.933], [3.911, 0.792, 6.602], [8.727, 9.536, 7.114], [6.364, 2.757, 9.582], [3.847, 7.892, 7.668], [-0.051, 0.99, 13.649], [3.892, 2.138, 5.644], [4.679, 3.568, 7.657], [0.535, 7.675, 8.002], [0.061, 2.708, 6.193], [8.19, 4.685, 9.606], [7.195, 4.681, 5.695], [7.486, 8.92, 6.282], [1.434, 8.998, 8.246], [0.747, 5.16, 5.182], [9.37, 0.692, 16.639], [3.81, 9.864, 5.822], [9.732, 8.83, 10.785], [6.275, 5.014, 11.239], [4.363, 8.699, 14.554], [2.66, 1.924, 11.88], [7.202, 4.192, 7.233], [10.064, 4.243, 5.844], [4.445, 6.232, 9.89], [0.791, 5.068, 11.685], [5.148, 2.332, 8.585], [7.341, 6.294, 5.634], [0.371, 0.977, 8.449], [2.925, 3.085, 10.785], [2.096, 10.489, 10.193], [2.702, 7.331, 5.31], [9.688, 4.899, 7.296], [8.979, 2.593, 8.269], [5.714, 4.137, 5.217], [0.285, 4.198, 13.053], [1.458, 3.939, 10.663], [5.153, 8.735, 9.584], [9.943, 1.676, 7.318], [8.068, 7.506, 9.846], [5.21, 1.019, 7.598], [10.211, 10.066, 14.454], [9.477, 0.809, 23.926], [6.965, 1.343, 15.837], [7.262, 10.348, 18.373], [0.728, 3.202, 21.91], [2.481, 4.62, 22.391], [0.728, 1.957, 23.497], [7.734, 7.202, 23.501], [0.816, 4.47, 19.218], [5.98, 4.621, 22.39], [7.645, 8.771, 19.764], [4.337, 10.483, 16.832], [8.11, 10.448, 14.987], [3.171, 6.588, 17.21], [0.82, 0.073, 16.259], [7.154, 6.901, 19.64], [7.739, 8.451, 21.918], [9.026, 8.23, 18.214], [0.73, 5.73, 22.11], [9.481, 9.866, 22.404], [0.732, 8.452, 21.917], [0.565, 8.602, 19.719], [9.954, 7.132, 15.99], [9.484, 8.498, 23.88], [2.479, 8.5, 23.874], [7.729, 1.955, 23.496], [2.478, 3.252, 23.866], [3.899, 3.799, 17.821], [7.753, 1.589, 17.593], [9.478, 3.251, 23.871], [4.229, 0.482, 22.107], [9.447, 9.558, 20.323], [2.679, 9.836, 12.748], [7.787, 8.485, 15.746], [5.73, 1.916, 18.112], [7.682, 5.107, 19.372], [4.286, 3.358, 19.718], [4.231, 5.734, 22.102], [0.68, 9.995, 18.188], [5.977, 3.251, 23.861], [2.579, 4.404, 20.154], [2.478, 9.868, 22.4], [4.103, 8.386, 16.576], [2.484, 6.057, 23.919], [5.99, 4.338, 20.112], [7.732, 0.478, 22.111], [3.693, 1.418, 19.495], [9.379, 3.796, 15.299], [3.06, 3.61, 15.404], [2.479, 0.812, 23.922], [5.998, 9.776, 20.387], [0.727, 0.48, 22.112], [4.227, 3.208, 21.907], [5.979, 9.869, 22.399], [0.617, 2.524, 19.069], [5.981, 6.058, 23.918], [9.528, 4.831, 20.089], [7.735, 3.202, 21.909], [7.732, 5.731, 22.107], [4.328, 1.974, 16.324], [5.2, 10.484, 18.74], [4.228, 1.957, 23.491], [4.232, 7.204, 23.497], [9.48, 6.056, 23.923], [9.481, 4.617, 22.395], [5.738, 3.836, 15.926], [0.731, 7.203, 23.502], [1.772, 5.95, 14.886], [5.982, 8.5, 23.871], [0.886, 4.68, 17.122], [4.23, 8.456, 21.915], [5.977, 0.811, 23.92], [1.103, 3.986, 15.19], [5.133, 8.538, 18.192], [5.227, 6.663, 15.72], [2.201, 1.36, 17.0], [2.164, 9.807, 20.162], [1.95, 8.725, 16.177], [0.897, 6.801, 18.819], [7.954, 3.643, 17.836], [6.23, 7.47, 13.922], [7.558, 5.224, 14.063], [4.911, 0.354, 11.408], [6.673, 9.875, 13.819], [7.602, 4.556, 16.008], [1.802, 0.986, 19.046], [2.743, 7.46, 13.364], [8.782, 3.726, 13.342], [8.938, 1.616, 13.673], [0.901, 1.818, 14.691], [4.161, 5.072, 16.302], [4.542, 6.248, 12.79], [7.826, 6.137, 17.198], [4.351, 1.376, 14.482], [4.709, 10.346, 13.351], [1.222, 6.789, 16.758]]}, "run_times": ["melt and quench of 2 cells with the learned potential PET-MAD, 64 runs (167 atoms): 2,192 to 5,399 s each on 4 vCPUs (AMD EPYC, Intel Xeon).", "r²SCAN relaxation, 127 runs (167 atoms): 117 to 1,279 s each on 16 vCPUs (AMD EPYC, Intel Xeon).", "HSE06 single point, 4 runs (167 atoms): 496 to 995 s each on 16 vCPUs (AMD EPYC, Intel Xeon)."]}